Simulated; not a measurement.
{"formula": "Bi3SbTe6", "space_group": "R-3m", "property": "a dopant's or impurity's charge states, levels and formation energy", "of": {"defect": "interstitial Ag"}, "series": ["Guests between the atoms in Bi3SbTe6 (R-3m)", "Ag between the atoms in different crystals"], "results": {"r²SCAN+rVV10": {"method": {"name": "r²SCAN+rVV10 supercell at one k-point, searched from several starting structures in PBEsol, corrected for its size, and set against HSE06's band edges, with the energies of the states that are stable or nearly so from a larger supercell of 120 atoms at four k-points", "program": "VASP 6.6.1 for the supercells and the alignment of the band edges, and our DFT code for the host's permittivities, gap in HSE06 and competing phases, with our own scripts for the search, the relaxations and the size correction", "known_error": "As it's run here, against 10 measured levels of interstitials (all in Si or Ge), this method was 0.08 eV off on average, or 7% of the gap (18% at worst), where guessing mid-gap is 27% off. Any that it didn't find in the gap (2) count as at its edge. That passed our mark. As it's run here, against 33 measured levels of 4d and 5d metals on a site (21 in Si or Ge), this method was 0.18 eV off on average, or 14% of the gap (35% at worst), and mostly too high, where guessing mid-gap is 26% off. Any that it didn't find in the gap (5) count as at its edge. That passed our mark. For impurities of all sorts it missed our pass mark in Ge, since it lacked over a fifth of the levels and it often mistook the change from one guest to another: 29 levels were 24% of the gap off on average, and mostly too high. The tests of the method as it's run here weren't blind: the calculation, and our rules for which values count, were refined after results on those cases had been seen, though nothing was fitted to them. Formation energies were checked only for 8 interstitial 3d metals in Si, and were 0.43 eV (16%) from measured ones on average, and mostly too low.", "formation_energies": "They are VASP's, all lowered by 0.02 eV, which is our DFT code's difference from it on single points at a charge of +1, each with its own elements. That is because VASP's PAW files here are lighter."}, "values": {"host_band_gap_in_HSE06_eV": 0.7, "stable_charges": [1, 0], "transition_levels": [{"charges": "+1/0", "rests_on": "a hydrogen-like model with r²SCAN's band mass", "above_valence_band_eV": 0.7, "below_conduction_band_eV": 0.0, "kind": "shallow donor"}], "formation_energy_with_fermi_level_at_valence_band_top_eV": {"+1": 0.04, "0": 0.73}, "formation_energy_with_fermi_level_in_mid_gap_eV": 0.38, "growth_for_these_energies": {"favours_the_defect": "most", "chemical_potentials_from_elements_at_0_K_eV": {"Ag": -0.01}, "in_equilibrium_with": ["elemental Sb", "solid Ag₂Te from the Materials Project", "solid Sb₂Te₃ from the Materials Project"]}}, "bader_charges": {"method": "Bader's partition of r²SCAN+rVV10's density in our DFT code, on VASP's structures and spins, in units of e. They are usually much smaller than formal charges.", "by_the_cell's_charge": {"+1": {"guest": 0.2, "nearest_neighbours": [{"element": "Sb", "count": 2, "mean_charge": 0.6, "in_the_perfect_crystal": 0.58}, {"element": "Te", "count": 6, "mean_charge": -0.39, "in_the_perfect_crystal": -0.39}]}}}, "second_code": {"method": "Our DFT code repeated the stable states in r²SCAN+rVV10 as single points on VASP's structures and spins, with its own PAW files and its own energies of the elements. It then searched each for a lower electronic state, with the spin free and the atoms held. The structures, the band edges, any change in a larger supercell and any hydrogen-like estimate are taken from the first calculation, so those aren't checked.", "formation_energy_from_the_elements_in_mid_gap": {"VASP_eV": 0.4, "dft_eV": 0.37, "difference_as_percent": -6.3}, "search_by_charge": {"+1": "It found no state more than 0.05 eV lower."}}}, "HSE06": {"method": {"name": "HSE06 supercell at one k-point, with the atoms relaxed from where r²SCAN+rVV10 left them after a search in PBEsol, and corrected for its size, with r²SCAN+rVV10's changes of energy in a larger supercell of 120 atoms at four k-points", "program": "Our DFT code, after the semilocal runs in VASP 6.6.1, with our own scripts for the search, the relaxations and the size correction", "known_error": "As it's run here, against 9 measured levels of interstitials (all in Si or Ge), this method was 0.13 eV off on average, or 12% of the gap (28% at worst), where guessing mid-gap is 26% off. Any that it didn't find in the gap (2) count as at its edge. That missed our pass mark, since it lacked over a fifth of the levels. It gave no value for 1 more. As it's run here, against 33 measured levels of 4d and 5d metals on a site (21 in Si or Ge), this method was 0.12 eV off on average, or 10% of the gap (32% at worst), and mostly too high, where guessing mid-gap is 26% off. Any that it didn't find in the gap (6) count as at its edge. That passed our mark. For impurities of all sorts it missed our pass mark in Ge, since it lacked over a fifth of the levels and it often mistook the change from one guest to another: 30 levels were 24% of the gap off on average, and mostly too high. The tests of the method as it's run here weren't blind: the calculation, and our rules for which values count, were refined after results on those cases had been seen, though nothing was fitted to them."}, "values": {"host_band_gap_eV": 0.72, "stable_charges": [1, 0], "transition_levels": [{"charges": "+1/0", "rests_on": "a hydrogen-like model with r²SCAN's band mass", "above_valence_band_eV": 0.72, "below_conduction_band_eV": 0.0, "kind": "shallow donor"}]}}, "DD-RSH-CAM": {"method": {"name": "DD-RSH-CAM supercell at one k-point, with the atoms relaxed from where r²SCAN+rVV10 left them after a search in PBEsol, and corrected for its size, with r²SCAN+rVV10's changes of energy in a larger supercell of 120 atoms at four k-points", "program": "Our DFT code, after the semilocal runs in VASP 6.6.1, with our own scripts for the search, the relaxations and the size correction", "known_error": "As it's run here, against 9 measured levels of interstitials (all in Si or Ge), this method was 0.23 eV off on average, or 20% of the gap (54% at worst), and mostly too high, where guessing mid-gap is 26% off. Any that it didn't find in the gap (2) count as at its edge. That missed our pass mark, since it lacked over a fifth of the levels. It gave no value for 1 more. As it's run here, against 31 measured levels of 4d and 5d metals on a site (21 in Si or Ge), this method was 0.17 eV off on average, or 13% of the gap (32% at worst), and mostly too high, where guessing mid-gap is 25% off. Any that it didn't find in the gap (6) count as at its edge. That passed our mark. It gave no value for 2 more. For impurities of all sorts it missed our pass mark in Ge, since it lacked over a fifth of the levels and it often mistook the change from one guest to another: 30 levels were 23% of the gap off on average, and mostly too high. The tests of the method as it's run here weren't blind: the calculation, and our rules for which values count, were refined after results on those cases had been seen, though nothing was fitted to them."}, "values": {"host_band_gap_eV": 0.56, "stable_charges": [1, 0], "transition_levels": [{"charges": "+1/0", "rests_on": "a hydrogen-like model with r²SCAN's band mass", "above_valence_band_eV": 0.56, "below_conduction_band_eV": 0.0, "kind": "shallow donor"}]}}}, "agreement": "The functionals r²SCAN+rVV10, HSE06 and DD-RSH-CAM agree that this defect can turn positive (a donor level), and that it is stable at a charge of +1 and 0. A level counts here however deep it is, and needn't dope the crystal. The one level that can be compared is (+1/0): r²SCAN+rVV10, HSE06 and DD-RSH-CAM make it shallow by the same hydrogen-like model, and differ by under 1% of the gap. These results aren't independent: the hybrids start from r²SCAN+rVV10's structures and spins, or from each other's, and try no other charge, and r²SCAN+rVV10 takes HSE06's band edges.", "formation_energy_from_the_elements_in_mid_gap": {"about": "The guest comes from its element at 0 K, and any atom that it replaces returns to its own, so no compound limits their chemical potentials. The Fermi level is in the middle of HSE06's gap, and each method has its own lowest charge there. The elements have r²SCAN's structures and magnetic orders in each method, but for weak moments and moves worth under 0.05 eV, and any change that r²SCAN found in a larger supercell is added in each. Unless it's noted otherwise, the r²SCAN and rev-vdW-DF2 values are VASP's, shifted by our DFT code's difference from it on single points in r²SCAN. The HSE06 value comes from the same code and supercells as its levels, with no dispersion forces. The rev-vdW-DF2 value comes from single points in VASP on r²SCAN's structures and spins, at each charge within 0.5 eV of the lowest in r²SCAN. HSE06's and rev-vdW-DF2's formation energies haven't been checked against measurements.", "r²SCAN+rVV10": {"program": "VASP, shifted towards our DFT code", "charge": 1, "energy_eV": 0.37}, "HSE06": {"program": "our DFT code", "charge": 1, "energy_eV": 0.22, "by_charge_with_fermi_level_at_valence_band_top_eV": {"+1": -0.14}}, "rev-vdW-DF2": {"program": "VASP, shifted towards our DFT code", "charge": 1, "energy_eV": 0.42}, "agreement": {"on_the_sign": "they agree", "spread_eV": 0.2, "spread_as_percent_of_the_mean_size": 59}}, "explaining_quantities": {"about": "These are for the first supercell, and the charges that came out stable, except those whose energy is only an estimate. Each functional relaxes from the last one's structure, and stops once it's predicted to gain under 8 meV more (16 in r²SCAN, after its first step), so distances may be a few hundredths of an Å off its own minimum, or still the last one's. One k-point can split bonds that should be equal, by as much as 6% for a soft centre in a narrow gap, and so a splitting of that size doesn't show a real distortion. A guest's move off its site may be false too. Orbitals are Kohn–Sham ones at the supercell's one k-point, which misses the band edges, and count from that functional's own valence-band top with no correction for the cell's charge, so they aren't transition levels. The nearest atoms needn't all be bonded.", "host_band_edges_on_r²SCAN+rVV10's_structure_with_the_mean_potentials_aligned": {"r²SCAN+rVV10": {"valence_band_top_eV": 0.0, "conduction_band_bottom_eV": 0.53}, "HSE06": {"valence_band_top_eV": -0.16, "conduction_band_bottom_eV": 0.54}}, "host_static_permittivity_in_r²SCAN_principal_values": [25.4, 127.7, 127.7], "r²SCAN+rVV10": {"moments_and_shares": "within VASP's atomic spheres", "by_charge": {"+1": {"no_atom_moved_in_this_functional": true, "nearest_atoms_Å": {"Te": [2.91, 2.91, 2.91, 2.91, 2.94, 2.95], "Sb": [3.32, 3.33]}, "largest_move_of_a_host_atom_Å": 0.15, "the_cell's_moment_μB": 0, "highest_filled_orbital": {"eV": -0.34, "percent_on_the_guest": 5}, "lowest_empty_orbital": {"eV": 0.94, "percent_on_the_guest": 6}}}}, "HSE06": {"moments_and_shares": "Hirshfeld's and Voronoi's, in our DFT code", "by_charge": {"+1": {"nearest_atoms_Å": {"Te": [2.93, 2.93, 2.93, 2.93, 2.95, 2.96], "Sb": [3.34, 3.35]}, "largest_move_of_a_host_atom_Å": 0.15, "the_cell's_moment_μB": 0, "highest_filled_orbital": {"eV": -0.31, "percent_on_the_guest": 2}, "lowest_empty_orbital": {"eV": 1.2, "percent_on_the_guest": 2}}}}, "DD-RSH-CAM": {"moments_and_shares": "Hirshfeld's and Voronoi's, in our DFT code", "by_charge": {"+1": {"nearest_atoms_Å": {"Te": [2.94, 2.94, 2.94, 2.94, 2.96, 2.97], "Sb": [3.34, 3.35]}, "largest_move_of_a_host_atom_Å": 0.16, "the_cell's_moment_μB": 0, "highest_filled_orbital": {"eV": -0.37, "percent_on_the_guest": 2}, "lowest_empty_orbital": {"eV": 1.04, "percent_on_the_guest": 4}}}}}, "structure": {"host": {"relaxed_in": "r²SCAN+rVV10", "relaxed_by": "our DFT code", "cell": {"a": 8.738, "c": 31.27}, "sites": [["Bi", "18h", 0.1658, 0.8342, 0.7317], ["Sb", "6c", 0, 0, 0.3973], ["Te", "3a", 0, 0, 0], ["Te", "6c", 0, 0, 0.2124], ["Te", "9e", 0.5, 0, 0], ["Te", "18h", 0.162, 0.838, 0.5479]], "starting_structure": "an ordered model of a disordered alloy, made by putting other elements into a structure from the Materials Project or the Crystallography Open Database and relaxing it with the learned potential PET-OMat"}, "defect_in_r²SCAN+rVV10": {"supercell_vectors_Å": [[-4.369, -2.523, -10.423], [8.738, 5.045, -10.423], [0.0, -15.135, 0.0]], "the_16_nearest_atoms_from_the_guest_by_charge_Å": {"+1": [["Te", -0.03, 2.47, 1.53], ["Te", -2.14, 1.25, -1.52], ["Te", 0.02, -2.48, -1.52], ["Te", 2.13, -1.26, 1.53], ["Te", 2.17, 1.25, -1.54], ["Te", -2.17, -1.25, 1.55], ["Sb", 0.02, 0.01, -3.32], ["Sb", -0.03, -0.02, 3.33], ["Te", 4.37, -2.53, -1.39], ["Te", -0.01, 5.05, -1.39], ["Te", 4.37, 2.52, 1.39], ["Te", -4.37, 2.52, 1.4], ["Te", -4.38, -2.53, -1.38], ["Te", 0.0, -5.06, 1.4], ["Bi", 2.23, 3.79, 3.18], ["Bi", -4.41, -0.04, -3.17]]}}}, "notes": {"on all the methods": ["Charges from +3 to −1 were calculated, in a supercell of 60 atoms whose images lie 11.6 Å apart. There, at one mean-value k-point, away from Γ, VASP relaxed 79 defect structures with PBEsol, and then, with r²SCAN+rVV10, the best at each charge that the defect held. A relaxation stops, often at its first step in the second functional, once it is predicted to gain under 4 meV more in the first or 8 meV in the second (16 after its first step), and that gain is counted. One that runs out of steps may have up to 50 meV left. The size correction (after Kumagai and Oba) uses a static permittivity of 25 to 128 by axis. Of the structures in PBEsol, 48 began from random places, at charges of +1 and 0, and ten of these came to no usable end. An earlier best structure at each such charge was also relaxed further in PBEsol, towards a tolerance of 0.2 meV. Where PBEsol left other forms near the best there, the lowest few were relaxed in r²SCAN+rVV10 too. Last, one in PBEsol began from the best structure of a nearby charge. That stage, with its finds carried to nearby charges, lowered the first supercell's own state by 0.08 eV at 0. Since the first supercell's size can decide between close structures, two more of them, at a charge of +1, were relaxed in r²SCAN+rVV10 in a larger one too. No clearly lower state came of that.", "Only its likeliest places and some random ones were calculated, so a lower one may have been missed.", "A guest that takes a host atom's site, and leaves that atom between the others, can count as this defect too, but the search often misses such forms. The values aren't compared with those of the two as separate defects, which may cost less.", "Only the nearest neighbours are listed, so longer bonds may be left out.", "Every value leaves out spin–orbit coupling, which in r²SCAN+rVV10 narrows the host's gap by 0.46 eV (84%).", "The host was relaxed with its symmetry kept. On a coarser k-mesh that both codes took, VASP's gap with the supercell's PAW files differs from our DFT code's in HSE06 by −0.063 eV (−9.0%), and in DD-RSH-CAM by −0.051 eV (−9.0%). The conduction-band bottom is set by our DFT code's gap, so depths below it from VASP's cells would change by as much against VASP's own.", "DD-RSH-CAM's share of exact exchange comes from the electronic permittivity in r²SCAN, and wasn't made self-consistent. Fitted to the screening in the random-phase approximation on r²SCAN's bands, its inverse range is 1.16 Å⁻¹.", "Spin–orbit coupling closes the host's gap in r²SCAN, or nearly does, and may invert its bands, so that gap's change may understate how far the edges move.", "The search can still miss a lower structure. In 91 settled defects of a random sample, twelve further random starting structures at each charge that they held lowered the least energy at some Fermi level by over 0.1 eV in 11, in r²SCAN's first supercell. The median of those falls was 0.4 eV (17% of the gap), and the largest 1.9 eV. Counting unstable charges too, 27 of 424 states fell by over 0.1 eV. This record's search had one more round than was tested there, and how often that still misses a structure wasn't measured.", "At a charge of 0, the search's last stage replaced its earlier state, for a gain of under 0.5 eV. That earlier state could still be the lower in a larger supercell or a hybrid.", "To scale any error here, 0.1 eV is 14% of this crystal's gap in HSE06. The tests and other runs of ours that the methods' notes cite mostly used earlier builds of the programs."], "on r²SCAN+rVV10": ["Aligned by the mean electrostatic potential, HSE06's valence-band top lies 0.16 eV below r²SCAN+rVV10's, and its conduction-band bottom level with r²SCAN+rVV10's, whose gap is 0.53 eV with the supercell's settings. Unless it is said below, a deep level stays put while those edges move, so its depth changes by that edge's shift.", "With r²SCAN+rVV10, VASP also relaxed the states that are stable or nearly so in a larger supercell, of 120 atoms whose images lie 16.9 Å apart, and corrected them likewise. That changed their energies by +0.03 eV at +1 and +0.08 eV at 0. In that cell they and the perfect crystal were last relaxed with four k-points in place of one, which by itself changed their energies by up to 0.01 eV, except that a state with a trapped or a widely spread carrier kept one, and takes that change from a state without it. The results include those changes, while the structures are the first cell's. Any other charge takes the change of the nearest one that was repeated. Counting from the valence-band top, the first cell alone gave (+1/0) shallow, under 0.01 eV from the conduction-band bottom by a hydrogen-like model.", "The level (+1/0) is shallow: no deeper state of its electron was found by a search that began in PBEsol, and a hydrogen-like model with a calculated band mass of 0.19 free-electron masses binds it by under 0.01 eV.", "At a charge of +1, it has 6 Te at 2.91 to 2.95 Å and 2 Sb at 3.32 Å.", "These energies put the crystal 1 meV per atom above its competing phases of other formulas, which is within the functional's error, so it is taken as level with them, which narrows the chemical potentials' range or fixes them. From its element at 0 K, whatever else that would form, it costs 0.01 eV less.", "Where Ag has a partly filled d or f shell, its levels are less sure, since r²SCAN misplaces such a shell.", "The chemical potentials rest on energies at 0 K in r²SCAN+rVV10, by our DFT code, of the elements, the host and any competing phases, each relaxed within its symmetry and searched for lower magnetic states in small cells. Those phases were picked from lists of known and predicted crystals by earlier calculations and learned potentials' estimates, so one may have been missed. Unmeasured cells that seem to be only the host with a little of the guest weren't counted."], "on HSE06": ["Our DFT code then relaxed the perfect cell and two of the defect's structures in HSE06, on the same lattice but without dispersion forces. The perfect cell's atoms moved by up to 0.04 Å, which gained 0.05 eV, and the defect's structures were given the same moves beforehand. The valence-band top and the gap of 0.72 eV are HSE06's by our DFT code for the crystal's own cell, whose atoms were relaxed likewise, but on a k-mesh and with its symmetry kept. That widened the gap by 0.02 eV.", "At each structure's end our DFT code searched for a lower electronic state, with the net spin free. The atoms were held in that search, so it can miss a state that is lower only once they have moved. For the states that count it found none more than 0.03 eV lower.", "With r²SCAN+rVV10, VASP also relaxed the states that are stable or nearly so in a larger supercell, of 120 atoms whose images lie 16.9 Å apart, and corrected them likewise. That changed their energies by +0.03 eV at +1 and +0.08 eV at 0. In that cell they and the perfect crystal were last relaxed with four k-points in place of one, which by itself changed their energies by up to 0.01 eV, except that a state with a trapped or a widely spread carrier kept one, and takes that change from a state without it. HSE06 wasn't run in that cell, and its energies at those charges are given the same changes. Any other charge takes the change of the nearest one that was repeated.", "As the Fermi level rises through the gap, the defect's charge goes from +1 to 0. (+1/0) is shallow: no deeper state of its electron was found, and a hydrogen-like model with a calculated band mass of 0.19 free-electron masses binds it by under 0.01 eV. No negative state was found to be stable in the gap.", "Counting from the valence-band top, the study from r²SCAN+rVV10's energies, in HSE06's gap of 0.70 eV on r²SCAN's structure, has (+1/0) shallow, under 0.01 eV from the conduction-band bottom by a hydrogen-like model.", "At a charge of +1, it has 6 Te at 2.93 to 2.96 Å and 2 Sb at 3.34 Å.", "The defect's own relaxation in HSE06 gained 0.01 eV at +1 and 0.01 eV at 0.", "Where Ag has a partly filled d or f shell, its levels are less sure, since its starting structures and spins come from semilocal functionals, and a hybrid too can misplace such a shell.", "A shallow level's depth isn't the hybrid's own, since the model takes the mass and permittivity that the study in r²SCAN used."], "on DD-RSH-CAM": ["Our DFT code then relaxed the perfect cell and two of the defect's structures in DD-RSH-CAM, on the same lattice but without dispersion forces. The perfect cell's atoms moved by up to 0.02 Å, which gained 0.01 eV, and the defect's structures were given the same moves beforehand. The valence-band top and the gap of 0.56 eV are DD-RSH-CAM's by our DFT code for the crystal's own cell, whose atoms were relaxed likewise, but on a k-mesh and with its symmetry kept. That hardly changed the gap. DD-RSH-CAM's share of exact exchange falls from 100% at short range to 4% at long range, which is the inverse of the crystal's electronic permittivity, and is half way between at 0.4 Å.", "At each structure's end our DFT code searched for a lower electronic state, with the net spin free. The atoms were held in that search, so it can miss a state that is lower only once they have moved. For the states that count it found none more than 0.03 eV lower.", "With r²SCAN+rVV10, VASP also relaxed the states that are stable or nearly so in a larger supercell, of 120 atoms whose images lie 16.9 Å apart, and corrected them likewise. That changed their energies by +0.03 eV at +1 and +0.08 eV at 0. In that cell they and the perfect crystal were last relaxed with four k-points in place of one, which by itself changed their energies by up to 0.01 eV, except that a state with a trapped or a widely spread carrier kept one, and takes that change from a state without it. DD-RSH-CAM wasn't run in that cell, and its energies at those charges are given the same changes. Any other charge takes the change of the nearest one that was repeated.", "As the Fermi level rises through the gap, the defect's charge goes from +1 to 0. (+1/0) is shallow: no deeper state of its electron was found, and a hydrogen-like model with a calculated band mass of 0.19 free-electron masses binds it by under 0.01 eV. No negative state was found to be stable in the gap.", "Counting from the valence-band top, the study from r²SCAN+rVV10's energies, in HSE06's gap of 0.7 eV, has (+1/0) shallow, under 0.01 eV from the conduction-band bottom by a hydrogen-like model.", "At a charge of +1, it has 6 Te at 2.94 to 2.97 Å and 2 Sb at 3.34 Å.", "The defect's own relaxation in DD-RSH-CAM gained 0.02 eV at +1 and 0.01 eV at 0.", "Where Ag has a partly filled d or f shell, its levels are less sure, since its starting structures and spins come from semilocal functionals, and a hybrid too can misplace such a shell.", "A shallow level's depth isn't the hybrid's own, since the model takes the mass and permittivity that the study in r²SCAN used."]}, "run_times": ["HSE06 single point, with a search for lower states, in our DFT code (60 atoms): 739 s on 8 vCPUs (Intel Xeon).", "HSE06 relaxation, with a search for lower states, in our DFT code, 3 runs (60 to 61 atoms): 371 to 1,466 s each on 8 vCPUs (AMD EPYC, Intel Xeon).", "HSE06 band edges of the host in our DFT code, 2 runs (20 atoms): 40 to 47 s each on 16 vCPUs (AMD EPYC).", "HSE06 relaxation of the host's own cell in our DFT code (20 atoms): 63 s on 8 vCPUs (AMD EPYC).", "DD-RSH-CAM single point, with a search for lower states, in our DFT code (60 atoms): 834 s on 8 vCPUs (Intel Xeon).", "DD-RSH-CAM relaxation, with a search for lower states, in our DFT code, 3 runs (60 to 61 atoms): 556 to 2,826 s each on 8 vCPUs (AMD EPYC, Intel Xeon).", "DD-RSH-CAM band edges of the host in our DFT code, 2 runs (20 atoms): 50 to 56 s each on 16 vCPUs (AMD EPYC).", "DD-RSH-CAM relaxation of the host's own cell in our DFT code (20 atoms): 223 s on 8 vCPUs (Intel Xeon).", "HSE06 single point of a reference in our DFT code (1 atoms): 9 s on 8 vCPUs (AMD EPYC).", "r²SCAN+rVV10 single point, with a search for lower states, in our DFT code, 2 runs (60 to 61 atoms): 108 to 195 s each on 8 vCPUs (AMD EPYC, Intel Xeon).", "r²SCAN+rVV10 single point of a reference in our DFT code (1 atoms): 4 s on 8 vCPUs (AMD EPYC)."]}